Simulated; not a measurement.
{"formula": "K4La3US8", "space_group": "R-3m", "property": "orbital make-up of the electronic states", "method": {"name": "r²SCAN+rVV10, with Löwdin's projections of the states", "program": "our DFT code", "known_error": "In our tests on 61 crystals, our DFT code and VASP agreed within 0.05 eV on a centre and 1 point on a share nine times in ten, but another choice of orbitals often changes a share by 10 to 60% of itself, and typically moves a centre by 0.1 eV, or by 0.3 for an early metal's d and 0.7 for a metal's p."}, "notes": ["Our DFT code projects the states on free atoms' orbitals, made orthogonal by Löwdin's method, and our own script averages over energy, so counts and shares are approximate.", "A shell's centre is the mean energy of the middle 80% of its filled states, over all its element's atoms, and its marks are the means around their 10% and 90% points. Its count includes its share of the bonds, so a formally empty shell has one too.", "Energies are from the valence-band top, and states are counted down to −12 eV, or −17 for K 3p, La 5d, U 6d and S 3p. A shell may have gaps between its marks, so its centre is a mean and needn't be a level. Weight in a distant band can pull a mark far out, and the centre too.", "In reality the 5f states of U are much changed by spin–orbit coupling and by correlation, which are left out, so their figures are only a rough guide.", "The shares of the highest filled and the lowest empty state are means over any states that are degenerate with them. Those within 0.3 eV can differ, since a flatter band nearby can outweigh that state.", "The rest of the states lies in shells that aren't named, such as most elements' outer s, or in no orbital, as between the atoms. Most metals' empty p shells aren't projected on, so their neighbours' counts and shares take in part of that weight.", "The d shells of La and U are wide enough to take in part of the neighbours' states, so their weight in the filled states can be too high.", "The f shell of La is empty in the free atom, so its count is mixed in from other states, and its weight in the filled states depends much on the projection.", "The remaining notes are on the crystal's structure and ground state.", "A partly filled 5f shell has several states in r²SCAN, and a calculation can end in one that is up to 0.1 eV per atom above the lowest, with another gap and another ranking of the magnetic orders.", "The ground state's moments on uranium are the spins alone, without the orbital moments that spin–orbit coupling brings. The real moments on uranium, and their order, may be quite different, or they may vanish.", "r²SCAN puts the filled 5f levels of uranium too high and the empty ones too low, so the real gap may be much wider than r²SCAN's.", "With spin–orbit coupling a gap in r²SCAN+rVV10 is usually too narrow, so it needn't be nearer the real one than the gap without.", "r²SCAN+rVV10 can choose the wrong magnetic order, or give one to a crystal that really has none."], "caution": "The crystal's structure or ground state is in some doubt; see the notes after the results.", "values": {"filled_shells": {"K 3p": {"electrons_per_atom": 6.0, "centre_eV": -14.87, "lower_mark_eV": -15.1, "upper_mark_eV": -14.7}, "La 5d": {"electrons_per_atom": 1.7, "centre_eV": null, "lower_mark_eV": null, "upper_mark_eV": -3.0}, "La 4f": {"electrons_per_atom": 0.2, "centre_eV": -2.98, "lower_mark_eV": -3.8, "upper_mark_eV": -2.1}, "U 6d": {"electrons_per_atom": 1.9, "centre_eV": null, "lower_mark_eV": null, "upper_mark_eV": -3.3}, "U 5f": {"electrons_per_atom": 3.1, "centre_eV": -0.4, "lower_mark_eV": -2.7, "upper_mark_eV": -0.1}, "S 3p": {"electrons_per_atom": 4.8, "centre_eV": -3.47, "lower_mark_eV": -4.3, "upper_mark_eV": -2.8}}, "shares_within_0.3_eV_of_the_valence_band_top_percent": {"U 5f": 86, "La 5d": 6, "S 3p": 5, "La 4f": 1, "the rest": 2}, "shares_within_0.3_eV_of_the_conduction_band_bottom_percent": {"La 5d": 54, "U 6d": 16, "S 3p": 8, "La 4f": 2, "U 5f": 2, "the rest": 16}, "shares_of_the_highest_filled_state_percent": {"U 5f": 85, "S 3p": 8, "La 4f": 3, "La 5d": 2, "the rest": 2}, "shares_of_the_lowest_empty_state_percent": {"La 5d": 53, "U 6d": 24, "S 3p": 8, "the rest": 15}}, "structure": {"cell": {"a": 8.475, "c": 21.807}, "sites": [["K", "3a", 0, 0, 0], ["K", "9e", 0.5, 0, 0], ["La", "9d", 0.5, 0, 0.5], ["U", "3b", 0, 0, 0.5], ["S", "6c", 0, 0, 0.2378], ["S", "18h", 0.1634, 0.8366, 0.5702]], "relaxed_in": "r²SCAN+rVV10", "starting_structure": "a calculated one from the Alexandria database"}, "ground_state": {"method": "r²SCAN+rVV10", "program": "our DFT code", "energy_above_hull_meV_per_atom": 4, "magnetic_order": "antiferromagnetic", "kind_of_order_is_decided_in_this_method": false}, "notes_on_the_results": {"notes": ["Part of La 5d lies far down, among the s bands, which pull its lower mark down to −12.7 eV, and can pull its centre too, which comes out at −4.66 eV, so neither is given as a value.", "Part of U 6d lies far down, among the s bands, which pull its lower mark down to −13.1 eV, and can pull its centre too, which comes out at −5.19 eV, so neither is given as a value.", "The highest energy at which K 3p holds most of the states is −14.73 eV, and the next band begins 1.05 eV above that.", "The remaining notes are on the crystal's structure and ground state.", "The magnetic order is undecided, since the lowest states are too close to rank with confidence. The spins lie 8.5 Å or more apart and hardly couple, so they would be paramagnetic at all but the lowest temperatures.", "The gap depends on the order: in r²SCAN+rVV10 and on the same k-points, another state, with a net moment of 3.0 μB per formula unit, has a gap that is 0.10 eV narrower.", "The ground state's band edges weren't searched for again with spin–orbit coupling, so its gap with that may be too wide."]}, "run_times": {"this_property": ["Our DFT code, r²SCAN+rVV10 single point with density of states (32 atoms, 48 k-points, 245-point k-mesh for the density of states, spin-polarised): 3.6 min on 16 vCPUs (AMD EPYC)."]}}